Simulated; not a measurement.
{"formula": "MnAsF2", "space_group": "P2_1/m", "property": "band gap", "method": {"name": "HSE06, without phonons or spin–orbit coupling", "program": "dft", "known_error": "We have no test on such magnets, and in our tests on 44 magnetic insulators of 3d metals HSE06 missed the measured gap by 0.7 eV on average."}, "notes": ["Those differ slightly, which adds to the error of any difference between the runs, and can by itself fail a check.", "Whether the gap is direct is judged in the zone of the magnetic cell, which is twice as large as the crystal's primitive cell and folds its bands.", "The remaining notes are on the crystal's structure and ground state.", "r²SCAN+U+rVV10 can choose the wrong magnetic order, or give one to a crystal that really has none."], "caution": "The crystal's structure or ground state is in some doubt; see the notes after the results.", "values": {"band_gap_eV": 1.22, "gap_type": "indirect", "least_direct_gap_eV": 1.36, "sizes_of_the_largest_moments_within_atomic_spheres_μB": {"Mn": 4.27, "As": 0.16}}, "structure": {"cell": {"a": 5.694, "b": 3.381, "c": 7.672, "beta": 102.19}, "sites": [["Mn", "2e", 0.2453, 0.25, 0.4767], ["As", "2e", 0.1395, 0.25, 0.9934], ["F", "2e", 0.6039, 0.25, 0.6314], ["F", "2e", 0.868, 0.25, 0.3864]], "relaxed_in": "r²SCAN+U+rVV10 (U = 1.7 eV on Mn)", "starting_structure": "a calculated one from the Alexandria database"}, "ground_state": {"method": "r²SCAN+U+rVV10", "program": "dft", "energy_above_hull_meV_per_atom": 210, "band_gap_eV": 0.62, "magnetic_order": "antiferromagnetic", "kind_of_order_is_decided_in_this_method": false}, "notes_on_the_results": {"notes": ["The remaining notes are on the crystal's structure and ground state.", "The crystal's relaxation began in space group R-3m with 4 atoms in the primitive cell, and didn't keep that symmetry.", "The magnetic order is undecided, since the orders that were compared may have ended in different structures or states.", "Against the structure on which the magnetic orders were first compared, the lowest one's relaxation strains the crystal by up to 17.1% and shifts atoms by up to 0.59 Å."]}, "run_times": {"this_property": ["HSE06 single point with band energies (16 atoms, 24 k-points, bands at 4 k-points, spin-polarised): 87 s on 16 vCPUs (Intel Xeon).", "PBEsol+U single point (16 atoms, 15 k-points, spin-polarised): 39 s on 4 vCPUs (Intel Xeon).", "PBEsol+U single point (16 atoms, 15 k-points, spin-polarised): 12 s on 16 vCPUs (Intel Xeon).", "HSE06 single point with band energies, 2 runs (16 atoms, 24 k-points, bands at 4 k-points, spin-polarised): 7.5 to 10 min each on 16 vCPUs (Intel Xeon).", "PBEsol+U search for the lowest filling of the orbitals (16 atoms, 15 k-points, spin-polarised, light settings): 18 s on 4 vCPUs (Intel Xeon).", "Together these used 5.2 vCPU-hours."]}}